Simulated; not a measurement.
{"material": "amorphous Al₂Mg₂O₅ on Ga₂AsP", "family": "amorphous insulators on silicon, germanium and other cubic channels", "design": {"channel": "Ga2AsP", "host": "Al", "guest": "Mg", "share": 0.5, "nitrogen": 0}, "what": "one cell of amorphous Al₂Mg₂O₅", "formula": "Al28Mg28O70", "method": "Quenched from the melt with the learned potential PET-MAD, which also gave the vibrations, and relaxed with its cell in r²SCAN (our DFT code). The gap with vibrations is from one snapshot, so its difference from the gap at rest is noisy. A gap is at Γ. It passes over one filled level for every 20 anions, and up to as many empty ones that are spread over fewer than ten atoms. The optical permittivity is from r²SCAN in VASP.", "check_against_measurements": {"summary": "This method failed its check, against internal photoemission from one group on 12 channels and photoemission from seven groups on silicon. Between channels, a change in the insulator's conduction edge over the channel's valence edge was 0.68 eV off (root mean square), where 0.5 was allowed and predicting no change gives 0.70. A change of insulator was 0.69 eV off for electrons, against 0.64, and 0.87 for holes, against 0.92. Without silica, both were about twice as far off as predicting no change. Against internal photoemission, the conduction edges of insulators other than silica lay 0.5 eV too low on silicon, on average, and 0.5 eV too high on germanium. Barriers for holes were 0.7 eV too high on average, and Al₂O₃'s and HfO₂'s on silicon 0.9 to 2.3 eV too high. Nine of the alloy channels weren't compared, SiGe among them. The channel's gap, which the barrier for electrons subtracts, is unchecked, as are the density, the permittivity and the bonds.", "properties": {}}, "caveats": ["By our own rule, a cell is partly crystallised if its cations' strongest Bragg peak is over half a perfect crystal's. Glassy ones have 0.15 to 0.4 of it, and some lie between.", "The hybrid's gaps of these glasses can miss those of real films by about 2 eV either way. Silica's is 9.9 eV against a measured 8.9 (Afanas'ev and Stesmans, 2000)."], "quench_ps": 14.1, "partly_crystallised": false, "density_g_cm3": 2.693, "optical_permittivity_zz": 2.596, "gap_ev": {"r2scan": 4.004, "hse06": 5.072, "dielectric_dependent_pbe0": 7.139, "dielectric_dependent_pbe0_with_vibrations": 6.797}, "cations": {"Al": {"anions_around": 4.0, "median_bond_angstrom": 1.769}, "Mg": {"anions_around": 4.429, "median_bond_angstrom": 2.006}}, "largest_force_left_ev_angstrom": 0.056, "structure_from_learned_potential": {"lattice_angstrom": [[11.584, 0.0, 0.0], [0.0, 11.584, 0.0], [0.0, 0.0, 11.584]], "sites_fractional": [["Al", 0.108, 0.8273, 0.4106], ["Mg", 0.741, 0.2358, 0.2793], ["O", 0.8322, 0.1651, 0.5751], ["O", 0.7773, 0.5876, 0.8577], ["Mg", 0.5717, 0.4588, 0.6298], ["Al", 0.3331, 0.427, 0.5012], ["O", 0.5761, 0.5402, 0.3398], ["Al", 0.708, 0.8975, 0.9218], ["Mg", 0.6074, 0.6419, 0.7817], ["O", 0.4411, 0.6119, 0.8659], ["O", 0.8338, 0.7455, 0.6845], ["O", 0.1011, 0.9201, 0.0287], ["Mg", 0.959, 0.8038, 0.0307], ["O", 0.3618, 0.0987, 0.5706], ["Al", 0.5954, 0.1372, 0.0561], ["O", 0.4042, 0.3743, 0.6313], ["Al", 0.8891, 0.2921, 0.6384], ["O", 0.9656, 0.2077, 0.7336], ["Al", 0.252, 0.9456, 0.9741], ["Mg", 0.0257, 0.9591, 0.8649], ["O", 0.4655, 0.4698, 0.084], ["O", 0.7866, 0.9119, 0.2597], ["Mg", 0.7385, 0.6209, 0.0324], ["O", 0.5983, 0.3207, 0.2455], ["O", 0.0968, 0.2949, 0.3195], ["O", 0.9696, 0.7558, 0.189], ["O", 0.3662, 0.3506, 0.8853], ["Mg", 0.2885, 0.076, 0.7485], ["Al", 0.6781, 0.0197, 0.2676], ["Mg", 0.4913, 0.739, 0.9708], ["O", 0.9339, 0.5539, 0.0546], ["Mg", 0.6552, 0.7933, 0.5654], ["O", 0.5825, 0.7003, 0.1024], ["O", 0.3516, 0.5729, 0.4736], ["O", 0.7033, 0.4616, 0.0622], ["Al", 0.0936, 0.2963, 0.4762], ["Al", 0.7542, 0.4351, 0.8092], ["O", 0.3674, 0.847, 0.9461], ["O", 0.6206, 0.3645, 0.4988], ["Al", 0.3937, 0.0395, 0.2114], ["O", 0.9862, 0.9476, 0.6848], ["O", 0.5693, 0.2761, 0.9992], ["Al", 0.8985, 0.6705, 0.8087], ["Mg", 0.8497, 0.155, 0.8527], ["Al", 0.9251, 0.8595, 0.2916], ["O", 0.0028, 0.5115, 0.2886], ["O", 0.2195, 0.2282, 0.7413], ["Al", 0.3, 0.642, 0.3441], ["O", 0.2271, 0.4821, 0.7523], ["Al", 0.3054, 0.3489, 0.7496], ["O", 0.7936, 0.405, 0.6657], ["Mg", 0.7056, 0.7883, 0.177], ["O", 0.7815, 0.6378, 0.2217], ["O", 0.2342, 0.5404, 0.9907], ["O", 0.2237, 0.6957, 0.764], ["O", 0.5284, 0.9746, 0.2631], ["Mg", 0.3653, 0.2273, 0.003], ["O", 0.6457, 0.7519, 0.3934], ["Al", 0.4752, 0.002, 0.6065], ["O", 0.9235, 0.2888, 0.1454], ["Al", 0.2092, 0.2265, 0.2366], ["O", 0.0656, 0.3346, 0.9714], ["O", 0.9915, 0.1174, 0.941], ["O", 0.9553, 0.8061, 0.4297], ["Al", 0.8433, 0.9004, 0.7004], ["Al", 0.9631, 0.363, 0.2748], ["O", 0.185, 0.4151, 0.4981], ["Mg", 0.5108, 0.8539, 0.37], ["Al", 0.1237, 0.5869, 0.7077], ["O", 0.6066, 0.4612, 0.7912], ["O", 0.3141, 0.5511, 0.2266], ["Mg", 0.8532, 0.3949, 0.0323], ["O", 0.4193, 0.7288, 0.3231], ["O", 0.1084, 0.153, 0.5099], ["O", 0.9692, 0.362, 0.5306], ["O", 0.1919, 0.9348, 0.8064], ["O", 0.2767, 0.3157, 0.1332], ["O", 0.0109, 0.5644, 0.8065], ["O", 0.4123, 0.3385, 0.4074], ["O", 0.5064, 0.8763, 0.5319], ["O", 0.0692, 0.931, 0.291], ["O", 0.2926, 0.114, 0.3062], ["Mg", 0.467, 0.9843, 0.8999], ["Al", 0.7106, 0.6198, 0.3546], ["O", 0.6164, 0.0157, 0.965], ["Mg", 0.0866, 0.2397, 0.8363], ["Mg", 0.0688, 0.5014, 0.9594], ["Mg", 0.0877, 0.5496, 0.4377], ["O", 0.0608, 0.643, 0.5839], ["O", 0.7046, 0.1205, 0.158], ["O", 0.7033, 0.1034, 0.3873], ["Mg", 0.9885, 0.0926, 0.6042], ["Mg", 0.1202, 0.8451, 0.6706], ["O", 0.969, 0.791, 0.8666], ["O", 0.8326, 0.3514, 0.3435], ["O", 0.4243, 0.9599, 0.7417], ["O", 0.5826, 0.1112, 0.5988], ["O", 0.7501, 0.9365, 0.5857], ["Mg", 0.903, 0.6899, 0.5398], ["O", 0.4541, 0.1256, 0.1085], ["Mg", 0.4761, 0.2336, 0.5408], ["Mg", 0.237, 0.058, 0.468], ["Al", 0.1374, 0.984, 0.1656], ["Al", 0.9318, 0.6089, 0.197], ["O", 0.2851, 0.9567, 0.1388], ["O", 0.583, 0.6349, 0.6128], ["Mg", 0.5008, 0.4378, 0.9131], ["O", 0.8052, 0.9763, 0.8296], ["Al", 0.7163, 0.0796, 0.5362], ["O", 0.8061, 0.5823, 0.4617], ["Al", 0.5894, 0.3802, 0.1091], ["Al", 0.2939, 0.5818, 0.8557], ["Mg", 0.3311, 0.8249, 0.7822], ["Al", 0.0224, 0.2145, 0.0549], ["O", 0.1167, 0.136, 0.1481], ["O", 0.1813, 0.8997, 0.5183], ["O", 0.8099, 0.3191, 0.888], ["O", 0.6095, 0.7985, 0.8583], ["O", 0.1633, 0.6938, 0.3688], ["Al", 0.3096, 0.4632, 0.1049], ["O", 0.3197, 0.0785, 0.9255], ["Mg", 0.4999, 0.6507, 0.4661], ["O", 0.7838, 0.8119, 0.0256], ["Mg", 0.4837, 0.6093, 0.2033], ["Al", 0.5496, 0.3907, 0.3677], ["Mg", 0.7937, 0.4192, 0.4893]]}, "structure_after_r2scan": {"lattice_angstrom": [[11.841, 0.109, -0.034], [0.109, 11.099, 0.192], [-0.034, 0.192, 11.998]], "sites_fractional": [["Al", 0.1002, 0.8229, 0.4086], ["Mg", 0.71, 0.235, 0.3035], ["O", 0.8255, 0.166, 0.5653], ["O", 0.8097, 0.5659, 0.8754], ["Mg", 0.6799, 0.4922, 0.5816], ["Al", 0.3328, 0.4211, 0.5002], ["O", 0.567, 0.5701, 0.3582], ["Al", 0.704, 0.8927, 0.9222], ["Mg", 0.5659, 0.6365, 0.77], ["O", 0.4169, 0.6545, 0.8402], ["O", 0.849, 0.7309, 0.6949], ["O", 0.1055, 0.9083, 0.0367], ["Mg", 0.9602, 0.773, 0.0333], ["O", 0.3604, 0.0842, 0.5669], ["Al", 0.5937, 0.1337, 0.0647], ["O", 0.3889, 0.3546, 0.6244], ["Al", 0.8787, 0.2988, 0.621], ["O", 0.9546, 0.2134, 0.7209], ["Al", 0.2516, 0.9392, 0.0026], ["Mg", 0.0411, 0.9449, 0.8668], ["O", 0.4692, 0.4767, 0.0549], ["O", 0.7826, 0.9102, 0.2588], ["Mg", 0.7091, 0.6437, 0.9877], ["O", 0.5936, 0.3504, 0.2436], ["O", 0.0991, 0.2882, 0.3101], ["O", 0.9597, 0.758, 0.1937], ["O", 0.3768, 0.3176, 0.8673], ["Mg", 0.279, 0.071, 0.7628], ["Al", 0.6665, 0.0087, 0.2803], ["Mg", 0.4848, 0.7329, 0.976], ["O", 0.9581, 0.5659, 0.0658], ["Mg", 0.6537, 0.7973, 0.5701], ["O", 0.5764, 0.7216, 0.1099], ["O", 0.3424, 0.5745, 0.473], ["O", 0.71, 0.4907, 0.0712], ["Al", 0.0879, 0.2899, 0.462], ["Al", 0.7566, 0.4326, 0.8147], ["O", 0.3663, 0.8521, 0.9618], ["O", 0.6715, 0.3737, 0.4596], ["Al", 0.3913, 0.0405, 0.2064], ["O", 0.9842, 0.9412, 0.6878], ["O", 0.5973, 0.2812, 0.0129], ["Al", 0.9146, 0.6567, 0.8162], ["Mg", 0.8532, 0.1511, 0.8487], ["Al", 0.9189, 0.8599, 0.2936], ["O", 0.9766, 0.4991, 0.3021], ["O", 0.2098, 0.2229, 0.7298], ["Al", 0.2979, 0.6492, 0.3452], ["O", 0.2353, 0.4778, 0.7509], ["Al", 0.3049, 0.3366, 0.7416], ["O", 0.7938, 0.4118, 0.6745], ["Mg", 0.7181, 0.7852, 0.166], ["O", 0.7795, 0.64, 0.2507], ["O", 0.2455, 0.5445, 0.9851], ["O", 0.2095, 0.6985, 0.7556], ["O", 0.5171, 0.9788, 0.2696], ["Mg", 0.2906, 0.2432, 0.9882], ["O", 0.6399, 0.784, 0.4062], ["Al", 0.471, 0.9977, 0.6298], ["O", 0.9601, 0.316, 0.1058], ["Al", 0.2116, 0.2294, 0.2305], ["O", 0.1247, 0.3127, 0.9532], ["O", 0.9976, 0.1144, 0.9282], ["O", 0.9521, 0.7989, 0.4282], ["Al", 0.8465, 0.8918, 0.7102], ["Al", 0.9725, 0.3457, 0.2471], ["O", 0.1879, 0.402, 0.48], ["Mg", 0.4968, 0.8806, 0.3986], ["Al", 0.1239, 0.5785, 0.7059], ["O", 0.6126, 0.4708, 0.8081], ["O", 0.3351, 0.5753, 0.2207], ["Mg", 0.8494, 0.423, 0.021], ["O", 0.4044, 0.7556, 0.3471], ["O", 0.1001, 0.1428, 0.5052], ["O", 0.9642, 0.3645, 0.5134], ["O", 0.1907, 0.9299, 0.7923], ["O", 0.276, 0.3334, 0.137], ["O", 0.0267, 0.5474, 0.8123], ["O", 0.4338, 0.3455, 0.4182], ["O", 0.4955, 0.8638, 0.5605], ["O", 0.0608, 0.9323, 0.2917], ["O", 0.2977, 0.119, 0.3018], ["Mg", 0.4495, 0.0126, 0.9297], ["Al", 0.7001, 0.6462, 0.372], ["O", 0.6137, 0.0101, 0.9713], ["Mg", 0.0786, 0.2393, 0.8154], ["Mg", 0.0848, 0.4898, 0.9693], ["Mg", 0.0866, 0.543, 0.4369], ["O", 0.0582, 0.6224, 0.5812], ["O", 0.6837, 0.1215, 0.1787], ["O", 0.6799, 0.0869, 0.4016], ["Mg", 0.9812, 0.0896, 0.6012], ["Mg", 0.1279, 0.8458, 0.6657], ["O", 0.9738, 0.782, 0.8755], ["O", 0.8525, 0.3007, 0.3098], ["O", 0.4262, 0.9728, 0.7674], ["O", 0.5781, 0.1074, 0.6077], ["O", 0.7515, 0.9306, 0.599], ["Mg", 0.9047, 0.685, 0.5482], ["O", 0.4458, 0.111, 0.0856], ["Mg", 0.4643, 0.2235, 0.5431], ["Mg", 0.235, 0.0524, 0.4699], ["Al", 0.1321, 0.9763, 0.1698], ["Al", 0.92, 0.6073, 0.2039], ["O", 0.2798, 0.9488, 0.1537], ["O", 0.59, 0.6368, 0.6104], ["Mg", 0.5138, 0.3856, 0.9069], ["O", 0.7957, 0.9712, 0.8276], ["Al", 0.7094, 0.0768, 0.5448], ["O", 0.7896, 0.5851, 0.4782], ["Al", 0.5973, 0.4024, 0.1064], ["Al", 0.2869, 0.5854, 0.8468], ["Mg", 0.3302, 0.8231, 0.8014], ["Al", 0.0413, 0.2115, 0.0331], ["O", 0.1254, 0.1361, 0.1397], ["O", 0.1757, 0.8898, 0.5116], ["O", 0.8169, 0.3151, 0.8956], ["O", 0.6223, 0.7645, 0.8758], ["O", 0.1567, 0.6863, 0.3614], ["Al", 0.328, 0.4817, 0.104], ["O", 0.2838, 0.0782, 0.9357], ["Mg", 0.4785, 0.6676, 0.4902], ["O", 0.7872, 0.8038, 0.0211], ["Mg", 0.4856, 0.6595, 0.2289], ["Al", 0.5578, 0.4105, 0.3694], ["Mg", 0.836, 0.426, 0.4139]]}, "run_times": ["r²SCAN and HSE06 on the channel's crystal in our DFT code (8 atoms): 49 s on 16 vCPUs (AMD EPYC).", "melt, quench and vibrations of the glass with PET-MAD, 6 runs (126 atoms): 1,269 to 2,663 s each on 4 vCPUs (AMD EPYC, Intel Xeon).", "r²SCAN relaxation of the glass in our DFT code, 6 runs (126 atoms): 90 to 244 s each on 16 vCPUs (AMD EPYC, Intel Xeon).", "levels of the glass in our DFT code, once with HSE06 and twice with dielectric-dependent PBE0, 6 runs (126 atoms): 185 to 324 s each on 16 vCPUs (AMD EPYC).", "melt and quench of the insulator on the channel with PET-MAD, 10 runs (253 atoms): 634 to 1,503 s each on 16 vCPUs (AMD EPYC, Intel Xeon).", "r²SCAN relaxation of the stack in our DFT code, 10 runs (253 atoms): 143 to 436 s each on 16 vCPUs (AMD EPYC, Intel Xeon)."]}